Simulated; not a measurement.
{"material": "amorphous Mo₄₇N₃₃Ti₂₀", "nominal_atomic_percent": {"Mo": 47.0, "N": 33.0, "Ti": 20.0}, "how_its_cells_were_made": "The learned potential PET-MAD-S 1.6 cooled 6 melts of about 100 atoms (starting temperature 3200 to 3500 K) at 75 to 230 K/ps, with its pressure corrected to DFT's, to 45% of their starting temperature, and then to 300 K in a few ps. VASP, in r²SCAN at one k-point, without spin, then relaxed each glass's atoms and volume at 0 K. Springs keep nitrogen atoms from pairing while a cell is hot, so a real melt might lose that nitrogen as gas. So fast a quench leaves more disorder than a real glass has, and the composition may really crystallise or unmix.", "cell": "Number 5 of 6. One cell's values scatter about the glass's.", "atoms_in_the_cell": {"Mo": 46, "N": 32, "Ti": 20}, "structure": {"method": "A learned potential's quench, relaxed in r²SCAN by VASP.", "cubic_cell_side_angstrom": 10.745, "positions_angstrom": {"Mo": [[8.27, 6.02, 7.59], [9.08, 4.77, 3.36], [8.22, 1.06, 2.18], [5.51, 1.83, 2.04], [0.22, 10.46, 2.32], [10.63, 8.09, 0.48], [8.14, 8.01, 9.55], [9.93, 7.61, 3.26], [2.24, 1.13, 8.27], [4.15, 0.09, 10.04], [6.34, 7.44, 0.87], [9.83, 0.42, 0.05], [4.05, 8.03, 6.45], [7.06, 5.06, 9.73], [3.97, 3.55, 3.78], [2.39, 8.88, 8.08], [2.39, 3.75, 9.45], [6.63, 9.98, 5.61], [8.54, 6.33, 0.98], [2.96, 3.14, 6.26], [2.45, 7.01, 10.48], [7.38, 10.22, 8.36], [0.77, 4.07, 7.43], [9.25, 8.61, 6.72], [6.57, 7.24, 4.1], [6.67, 7.87, 6.88], [5.11, 8.0, 9.16], [5.94, 4.91, 1.77], [5.52, 5.49, 7.41], [9.74, 2.1, 4.12], [7.25, 1.57, 4.55], [0.57, 1.47, 6.21], [4.56, 5.58, 10.24], [5.27, 2.84, 10.29], [9.1, 10.1, 4.28], [8.89, 0.73, 6.71], [1.57, 9.84, 10.64], [4.87, 10.55, 7.46], [3.97, 8.86, 4.02], [1.76, 8.27, 2.36], [1.86, 1.6, 0.48], [3.79, 6.49, 2.26], [10.48, 2.73, 1.69], [8.47, 9.09, 1.55], [7.9, 3.45, 1.03], [10.58, 2.06, 8.78]], "N": [[4.32, 4.2, 8.66], [8.26, 3.52, 4.73], [2.5, 5.07, 3.09], [5.59, 2.47, 4.05], [10.69, 5.85, 3.91], [5.26, 8.02, 2.64], [3.32, 8.83, 9.89], [1.3, 3.81, 0.49], [10.06, 5.38, 6.95], [9.51, 2.52, 10.52], [0.58, 6.28, 10.6], [2.95, 10.72, 4.25], [2.39, 7.8, 4.92], [5.9, 1.0, 8.91], [8.94, 5.95, 9.63], [10.28, 8.5, 5.05], [3.94, 1.47, 6.83], [0.54, 8.06, 7.45], [3.38, 1.99, 9.82], [9.63, 4.62, 1.46], [6.93, 6.1, 5.89], [2.03, 5.16, 6.09], [5.21, 5.52, 3.63], [9.1, 0.58, 8.79], [1.49, 10.49, 6.93], [4.77, 4.14, 5.95], [7.3, 3.94, 7.87], [6.92, 1.77, 0.49], [0.25, 0.46, 4.34], [7.91, 8.58, 3.5], [4.98, 10.66, 1.28], [3.32, 2.1, 2.3]], "Ti": [[1.43, 9.66, 5.08], [10.74, 6.66, 8.65], [1.82, 1.67, 3.7], [2.98, 5.9, 7.82], [10.29, 4.44, 10.26], [5.55, 2.72, 7.58], [6.62, 10.52, 0.11], [6.42, 4.43, 4.82], [6.23, 9.85, 2.85], [1.12, 4.29, 4.39], [4.18, 8.78, 0.99], [0.77, 6.88, 5.7], [4.48, 0.95, 4.9], [0.82, 5.59, 1.81], [3.1, 3.94, 1.39], [10.66, 9.98, 8.29], [7.82, 2.26, 9.26], [3.54, 5.93, 4.96], [8.87, 3.48, 6.67], [3.2, 0.06, 2.23]]}}, "density": {"method": "The volume that VASP's r²SCAN gave after the learned potential's quench.", "known_error": "Against 31 measured amorphous metals it was 3% high on average, and its root-mean-square error in a change was 9%.", "g_per_cm3": 7.79}, "resistivity": {"method": "Calculated by the Kubo–Greenwood formula, in r²SCAN without spin, by our plane-wave PAW DFT code, at 500 eV on a shifted 3×3×3 mesh. The formula's delta function is broadened to a half-width of 0.1 eV at 1/e of its height. The conductivity is averaged over the axes. The structure is VASP's relaxed one, with no thermal motion, so the temperature enters only by the Fermi function. Spin–orbit coupling, localisation beyond the cell, and a real sample's impurities, voids and surfaces are left out.", "known_error": "It narrowly missed our bar on 93 measured amorphous metals with under 40% of Mn, Fe and Co. It was about 10% low on average, and the root-mean-square error of the logarithm was 26% (32% among films), against 53% for one constant. By a split made afterwards, the 71 that are based on transition metals give 21% against 28%, with 83% of clearly different pairs in the right order, where our bar is 85%. All ten that measure over 300 µΩ cm came out at 0.4 to 0.7 of that. Only one of the 93 held nitrogen, and none was a boride or phosphide of an early transition metal.", "at_300_k_microohm_cm": 185.0, "at_other_broadenings_microohm_cm": {"0.05 eV": 198.0, "0.2 eV": 182.0, "0.4 eV": 173.0}, "notes_on_the_results": {"cautions": ["Among the checked alloys that were calculated at 100 to 200 µΩ cm, one constant did as well as this method (22%), so a small difference from another such alloy may not be real."]}}, "density_of_states": {"method": "Our sums over the same levels, in r²SCAN without spin, by our plane-wave PAW DFT code, each broadened by exp(−x²/s²) with s = 0.15 eV, and counting both spins.", "known_error": "It wasn't checked against measurements. A measured Sommerfeld coefficient is larger than the bare one, by the electrons' coupling to vibrations and spins.", "at_the_fermi_level_per_ev_and_atom": 0.5}, "run_times": ["r²SCAN ground state and Kubo–Greenwood sums in our DFT code (98 atoms): 144 s on 16 vCPUs (AMD EPYC)."]}